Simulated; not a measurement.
{"formula": "Ca2N", "space_group": "P-3m1", "property": "relaxed structure and formation energy", "method": {"name": "r²SCAN+rVV10", "program": "dft", "known_error": "On layered crystals in our tests, it missed measured formation enthalpies by 0.08 eV per atom and volumes by 1.9% on average. Its competing phases and elements may have used any of our builds. Put on one zero, their energies agreed within 0.13 meV per atom in nine of ten, but about one magnetic run in fifty ended in another state."}, "notes": ["A learned potential took the relaxation's first steps, and DFT finished it. No distortion of lower symmetry was looked for, except any that an order of spins or orbitals brings, so the crystal may be unstable against one.", "The hull is built from a list of measured and predicted phases of these elements, in the same method. Most of those were relaxed by a learned potential and then loosely by DFT, which in a few left the potential's cell as it was.", "The states at the Fermi level are averaged over about 0.1 eV.", "The formation energy is relative to fcc Ca and N₂ molecules."], "values": {"formation_energy_eV_per_atom": -0.928, "energy_above_hull_meV_per_atom": 0, "cohesive_energy_eV_per_atom": 4.0, "band_gap_eV": 0.0, "states_at_fermi_level_per_eV_per_atom": 0.25, "unenhanced_sommerfeld_coefficient_mJ_per_K2_per_mol_of_atoms": 0.6, "density_g_per_cm3": 2.19, "volume_Å3_per_atom": 23.76, "magnetic_order": "none", "dimensions_of_bonding": 2, "is_polar": false, "nearest_neighbours_Å": {"Ca–N": 2.41}, "neighbours": {"Ca": "3 N at 2.41 Å [CaN₃, with angles of 96°]", "N": "6 Ca at 2.41 Å [NCa₆ octahedron, angles 84 to 96°]"}, "shortest_distances_of_other_pairs_Å": {"Ca–Ca": 3.24}, "lowest_mixture_of_other_formulas": [{"formula": "Ca3N2", "space_group": "Ia-3", "share_of_atoms": 0.556, "formation_energy_eV_per_atom": -0.999, "structure_is_from": "the Materials Project"}, {"formula": "Ca3N", "space_group": "P6_3/mcm", "share_of_atoms": 0.444, "formation_energy_eV_per_atom": -0.67, "structure_is_by_analogy": true}], "energy_above_that_mixture_meV_per_atom": -75}, "measured": ["Measured on Ca2N (R-3m): volume 24.02 Å³/atom (298 K, diffraction)."], "structure": {"cell": {"a": 3.578, "c": 6.429}, "sites": [["Ca", "2d", "1/3", "2/3", 0.1938], ["N", "1a", 0, 0, 0]], "relaxed_in": "r²SCAN+rVV10", "before_relaxation": {"source": "a calculated one from the Alexandria database", "space_group": "P-3m1", "cell": {"a": 3.607, "c": 6.441}, "sites": [["Ca", "2d", "1/3", "2/3", 0.1949], ["N", "1a", 0, 0, 0]]}}, "notes_on_the_results": {"notes": ["Through its 3 N, Ca shares edges with 3 Ca, and corners with 9 Ca (Ca–N–Ca 96 to 180°).", "The strongest bonds, judged by their lengths, form layers, and the shortest contact between those is Ca–Ca at 4.45 Å.", "Another structure of this formula, a measured one (COD 2200084) in space group R-3m, lies 3 meV per atom below the crystal, which counts as a tie, and has nearly the same volume.", "No moments survive from a start with parallel spins. The first, coarse run had moments, which died in the relaxation."]}, "run_times": {"relaxation_and_ground_state": ["The learned potential PET-MAD, first guess at the structure, which DFT may not use (3 atoms): 15 s on 4 vCPUs (AMD EPYC).", "r²SCAN+rVV10 single point, 3 runs (3 atoms): from 5 s (576 k-points, light settings) to 6 s (576 k-points, spin-polarised, light settings) on 4 vCPUs (AMD EPYC), summing to 17 s.", "r²SCAN+rVV10 relaxation, 2 runs (3 atoms): 7 s (576 k-points, spin-polarised, 6 steps) and 15 s (3,600 k-points, 5 steps) on 16 vCPUs (AMD EPYC).", "r²SCAN+rVV10 single point with band energies (3 atoms, 726 k-points, bands at 330 k-points): 12 s on 4 vCPUs (AMD EPYC).", "Together these used 8.8 vCPU-minutes."]}}